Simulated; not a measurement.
{"formula": "Na3Sn2ClF6", "space_group": "R-3c", "property": "the gap in a hybrid made for molecules, with unscreened exchange at long range", "method": {"name": "a long-range corrected hybrid, starting from the crystal as relaxed in r²SCAN", "program": "dft", "settings": {"hybrid": "CAM-B3LYP"}, "run_in": "CAM-B3LYP", "as_run": ["The DFT code calculated the crystal as relaxed in r²SCAN, with no atom moved, in CAM-B3LYP, which has 19% exact exchange at short range and 65% at long range, with parameters fitted to molecules."], "in_general": "CAM-B3LYP (Yanai et al., 2004) and LC-ωPBE (Vydrov and Scuseria, 2006) lack a crystal's screening. Spin–orbit coupling and zero-point motion are left out. Allowing for those, in our tests CAM-B3LYP's gaps were 1 to 3 eV too wide in semiconductors and main-group oxides, and LC-ωPBE's 4 to 5, reaching 5 and 7 with partly filled d shells. CAM-B3LYP was within about 1 eV in alkali halides and alkaline-earth fluorides. The DFT code gives the levels and the moments. Our own scripts find the band edges, taking levels between the k-mesh's points from a like hybrid of shorter range."}, "notes": ["The DFT code calculated the crystal as relaxed in r²SCAN, with no atom moved, in CAM-B3LYP, which has 19% exact exchange at short range and 65% at long range, with parameters fitted to molecules."], "values": {"band_gap_by_CAM-B3LYP_in_eV": 7.14}, "structure": {"cell": {"a": 5.722, "c": 42.993}, "sites": [["Na", "6b", 0, 0, 0], ["Na", "12c", 0, 0, 0.1844], ["Sn", "12c", 0, 0, 0.1081], ["Cl", "6a", 0, 0, 0.25], ["F", "36f", 0.0434, 0.418, 0.3069]], "relaxed_in": "r²SCAN", "starting_structure": "a calculated one from the Materials Cloud three-dimensional crystals database, as copied in the data set Massive Atomic Diversity"}, "notes_on_the_results": {"notes": ["Band gap (CAM-B3LYP): 7.14 eV, indirect, from the zone-boundary point k = (0, 0.5, 1) to a point near k = (0.32, 0.33, 1.12). The least direct gap is 7.41 eV, at a point near k = (0.27, 0.37, 0.93). r²SCAN's own gap is 3.66 eV, and its least direct gap is 3.88 eV. Here k is in the reciprocal axes of the conventional cell."]}, "run_times": {"this_calculation": ["CAM-B3LYP single point (24 atoms, 16 k-points): 55 s on 16 vCPUs (Intel Xeon).", "The DFT code, double-range-separated hybrid single point with band energies (24 atoms, 16 k-points, bands at 4 k-points): 57 s on 16 vCPUs (AMD EPYC).", "Together these used 30 vCPU-minutes."]}}